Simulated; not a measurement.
{"material": "amorphous Zn₆₅Mg₂₁Ga₇W₇ oxide", "nominal_atomic_percent": {"Ga": 3.22, "Mg": 9.66, "O": 54.02, "W": 3.22, "Zn": 29.89}, "how_its_cells_were_made": "The learned potential PET-MAD-S 1.6 cooled 6 melts of about 100 atoms (starting temperature 2300 to 2800 K) at 52 to 61 K/ps, with its pressure corrected to DFT's, to 45% of their starting temperature, and then to 300 K in a few ps. VASP, in r²SCAN+rVV10 without spin, then relaxed each glass's atoms and volume at 0 K. Springs kept the hot anions from pairing. So fast a quench leaves more disorder than a real glass has, and the composition may really crystallise or unmix.", "cell": "Number 1 of 6. One cell's values scatter about the glass's.", "atoms_in_the_cell": {"Ga": 4, "Mg": 10, "O": 55, "W": 3, "Zn": 30}, "structure": {"method": "A learned potential's quench, last relaxed in r²SCAN+rVV10 by our DFT code.", "cubic_cell_side_angstrom": 10.671, "positions_angstrom": {"Ga": [[7.93, 2.33, 0.48], [4.9, 9.54, 1.89], [8.1, 8.08, 2.2], [4.0, 6.68, 6.01]], "Mg": [[0.15, 3.48, 4.62], [0.53, 7.65, 9.94], [9.94, 0.49, 4.05], [2.51, 8.83, 7.38], [8.9, 5.5, 10.45], [7.11, 7.48, 5.51], [4.53, 9.7, 4.92], [6.15, 5.74, 8.14], [1.02, 5.7, 7.45], [9.71, 8.35, 4.36]], "O": [[9.6, 0.94, 0.85], [9.07, 0.19, 7.47], [1.45, 6.5, 0.68], [10.43, 4.97, 3.15], [0.96, 0.07, 2.77], [3.61, 2.16, 9.37], [5.52, 4.01, 7.55], [9.8, 8.68, 8.79], [0.74, 7.59, 3.71], [3.27, 8.3, 5.59], [6.43, 4.8, 2.31], [8.18, 1.57, 9.44], [1.11, 10.35, 7.5], [6.12, 9.15, 5.96], [10.64, 2.03, 6.21], [0.82, 7.71, 6.96], [1.62, 0.26, 10.67], [3.91, 9.99, 8.04], [7.2, 1.83, 2.15], [1.94, 2.97, 3.96], [6.23, 0.96, 7.68], [0.07, 4.97, 5.93], [7.65, 6.27, 7.04], [5.54, 6.23, 5.12], [4.98, 3.47, 4.41], [8.13, 7.21, 3.86], [8.95, 3.82, 0.66], [5.45, 10.46, 3.37], [4.6, 6.43, 0.21], [0.03, 9.86, 5.27], [2.31, 8.21, 9.29], [2.85, 0.08, 4.73], [3.12, 5.54, 2.99], [9.91, 2.29, 3.38], [2.68, 5.41, 5.92], [7.12, 5.99, 9.81], [10.6, 8.82, 0.77], [8.88, 8.46, 6.22], [8.95, 9.63, 2.86], [2.4, 5.05, 8.75], [6.47, 8.52, 1.5], [4.65, 6.97, 7.78], [8.95, 6.71, 1.34], [3.4, 8.64, 2.43], [10.4, 5.91, 9.19], [7.89, 4.26, 4.79], [6.9, 8.75, 9.04], [3.88, 2.3, 1.96], [1.36, 3.42, 0.78], [8.54, 3.31, 7.52], [8.06, 0.86, 4.76], [0.24, 2.32, 8.94], [4.67, 10.44, 0.31], [3.08, 2.32, 6.73], [6.19, 3.02, 10.49]], "W": [[10.39, 9.17, 7.06], [0.27, 10.51, 1.13], [9.67, 1.94, 7.75]], "Zn": [[4.69, 1.74, 0.26], [1.8, 0.97, 6.13], [3.13, 6.92, 1.58], [1.34, 5.92, 4.5], [4.28, 1.15, 7.73], [3.24, 3.59, 5.25], [7.31, 0.07, 3.1], [6.18, 7.61, 10.51], [6.63, 2.7, 8.52], [6.16, 4.26, 5.7], [4.99, 5.4, 3.44], [3.41, 6.62, 9.36], [7.15, 0.11, 6.18], [8.31, 5.35, 3.08], [5.97, 4.91, 0.44], [0.15, 6.6, 2.09], [2.88, 1.34, 3.32], [8.33, 7.47, 8.38], [2.06, 9.01, 3.95], [3.22, 9.79, 9.92], [10.39, 3.39, 1.88], [8.09, 2.6, 3.9], [2.58, 3.85, 2.25], [3.58, 3.71, 8.09], [5.42, 8.85, 7.76], [1.85, 2.14, 10.07], [8.91, 5.03, 6.32], [1.12, 4.91, 10.25], [5.63, 2.84, 2.71], [7.43, 10.56, 9.01]]}}, "density": {"method": "The volume that VASP's r²SCAN+rVV10 gave after the learned potential's quench.", "known_error": "It was 4% from the measured density (root mean square) in 45 oxide glasses and dense films.", "g_per_cm3": 5.35}, "thermal_conductivity": {"method": "Calculated by the harmonic theory of Allen and Feldman, in r²SCAN+rVV10 without spin, by our plane-wave PAW DFT code. That relaxed the cell's atoms again at its volume, to 0.003 eV/Å, and found its force constants by perturbation theory, at 500 eV and Γ. They were interpolated to 4×4×4 wavevectors, with the long-ranged forces of the Born charges. A mode's diffusivity sums its couplings to the others by the heat flux, and we gave that sum's delta function a Gaussian's standard deviation of 1 meV, which is four spacings of the lower half of the modes. The modes have Bose–Einstein statistics, and the structure is frozen at every temperature. Anharmonicity, the long free paths of sound waves, any electrons' heat and a film's interfaces are left out.", "known_error": "It usually reads low, and it failed its check on films. For about 55 bulk oxide glasses at room temperature, it gave a median 0.8 of the measured value, and 0.65 to 1.1 for eight in ten. About a quarter of those were measured as diffusivities, which we multiplied by our own heat capacities. For 19 oxide and nitride films the median was 0.8 too, but that range was 0.5 to 1.6, and it predicted the changes between one laboratory's films no better than assuming none. In–Zn and In–Ga–Zn oxides read 0.45 to 0.75, and no oxide of Hf or Zr could be checked. Other temperatures are nearly unchecked, and the cold values can be much lower still, as Si₃N₄'s was at 100 K.", "at_300_k_w_per_m_k": 0.766, "along_x_y_and_z_at_300_k_w_per_m_k": [0.731, 0.782, 0.786], "by_temperature_w_per_m_k": {"100 K": 0.435, "150 K": 0.571, "200 K": 0.662, "250 K": 0.724, "300 K": 0.766, "400 K": 0.817, "500 K": 0.845, "600 K": 0.861}}, "dielectric_response": {"method": "Perturbation theory in r²SCAN+rVV10 by our DFT code, on a shifted 2×2×2 mesh, with the ions' part from the harmonic modes at Γ. One soft mode can dominate that part in a cell.", "known_error": "These weren't themselves checked against measurements. In 356 oxide cells both constants were a median 2% above those of a method in VASP, whose static constant erred by about 25% against measured oxides. That one was 1.6 to 1.8 times too high for five of nine films with much La or Zr, and only 0.4 to 0.6 of the four highest measured constants, those of Nb₂O₅, SrTa₂O₆, LaLuO₃ and a bismuth borate.", "electronic_dielectric_constant": 3.87, "static_dielectric_constant": 13.0, "mean_born_charges_e": {"Ga": 2.82, "Mg": 2.05, "O": -2.0, "W": 5.0, "Zn": 2.1}}, "run_times": ["r²SCAN+rVV10 relaxation, perturbation theory with a field and Allen–Feldman sums in our DFT code (102 atoms): 615 s on 16 vCPUs (AMD EPYC)."]}